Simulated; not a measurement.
{"formula": "LaPtAlSi2", "space_group": "I4mm", "property": "orbital make-up of the electronic states", "method": {"name": "r²SCAN, with Löwdin's projections of the states", "program": "our DFT code", "known_error": "In our tests on 61 crystals, our DFT code and VASP agreed within 0.05 eV on a centre and 1 point on a share nine times in ten, but another choice of orbitals often changes a share by 10 to 60% of itself, and typically moves a centre by 0.1 eV, or by 0.3 for an early metal's d and 0.7 for a metal's p."}, "notes": ["Our DFT code projects the states on free atoms' orbitals, made orthogonal by Löwdin's method, and our own script averages over energy, so counts and shares are approximate.", "A shell's centre is the mean energy of the middle 80% of its filled states, over all its element's atoms, and its marks are the means around their 10% and 90% points. Its count includes its share of the bonds, so a formally empty shell has one too.", "Energies are from the Fermi level, and states are counted down to −12 eV, or −17 for La 5d, Al 3p and Si 3p. A shell may have gaps between its marks, so its centre is a mean and needn't be a level. Weight in a distant band can pull a mark far out, and the centre too.", "Densities of states are of both spins, and are converged to about 5%, except beside narrow peaks and in dips. Those at the Fermi level are averaged over about 0.1 eV, so beside a steep edge they take in its tail.", "The rest of the states lies in shells that aren't named, such as most elements' outer s, or in no orbital, as between the atoms. Most metals' empty p shells aren't projected on, so their neighbours' counts and shares take in part of that weight.", "The d shell of La is wide enough to take in part of the neighbours' states, so its weight in the filled states and at the Fermi level can be too high.", "The f shell of La is empty in the free atom, so its count is mixed in from other states, and its weight in the filled states and at the Fermi level depends much on the projection.", "These states are calculated without spin–orbit coupling, which would split Pt 5d."], "structure": {"cell": {"a": 4.378, "c": 9.947}, "sites": [["La", "2a", 0, 0, 0], ["Pt", "2a", 0, 0, 0.3508], ["Al", "2a", 0, 0, 0.5996], ["Si", "4b", 0, 0.5, 0.2429]], "relaxed_in": "r²SCAN", "starting_structure": "a calculated one from the Open Quantum Materials Database"}, "values": {"filled_shells": {"La 5d": {"electrons_per_atom": 2.2, "centre_eV": -3.12, "lower_mark_eV": -8.0, "upper_mark_eV": -0.8}, "La 4f": {"electrons_per_atom": 0.2, "centre_eV": -1.87, "lower_mark_eV": -5.6, "upper_mark_eV": -0.2}, "Pt 5d": {"electrons_per_atom": 8.9, "centre_eV": -4.65, "lower_mark_eV": -6.4, "upper_mark_eV": -2.6}, "Al 3p": {"electrons_per_atom": 2.0, "centre_eV": -3.77, "lower_mark_eV": -9.3, "upper_mark_eV": -0.9}, "Si 3p": {"electrons_per_atom": 2.7, "centre_eV": -3.85, "lower_mark_eV": -7.5, "upper_mark_eV": -1.2}}, "states_at_the_fermi_level_per_eV_per_atom": 0.34, "mean_states_per_eV_per_atom_in_ranges_from_the_fermi_level": {"−1.5 to 0 eV": 0.33, "−0.3 to 0 eV": 0.3, "0 to 0.3 eV": 0.36, "0 to 1.5 eV": 0.36}, "shares_at_the_fermi_level_percent": {"Si 3p": 29, "La 5d": 17, "Al 3p": 17, "Pt 5d": 11, "La 4f": 7, "the rest": 18}, "states_at_the_fermi_level_per_eV_per_atom_of_its_element": {"La 5d": 0.3, "La 4f": 0.12, "Pt 5d": 0.2, "Al 3p": 0.28, "Si 3p": 0.25}}, "ground_state": {"method": "r²SCAN", "program": "our DFT code", "energy_above_hull_meV_per_atom": 83, "magnetic_order": "none"}, "notes_on_the_results": {"notes": ["Within 1.5 eV of the Fermi level the density of states, per eV and atom and averaged over about 0.1 eV, is highest (0.74) at the upper end of that range. Within 1.5 eV of the Fermi level it is lowest (0.25) at +0.80 eV."]}, "run_times": {"this_property": ["Our DFT code, r²SCAN single point with density of states (5 atoms, 9×9×9 k-mesh, 16×16×16 k-mesh for the density of states): 38 s on 4 vCPUs (AMD EPYC)."]}}